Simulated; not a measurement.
{"formula": "Hf2Cr3Mn", "space_group": "C2/m", "property": "magnetic moments under pressure", "method": {"name": "r²SCAN, from cells of slightly less and more volume with the shape and atoms relaxed, at 0 K", "program": "dft", "known_error": "In our tests of r²SCAN on three strongly magnetic metals, the net moment's fall with pressure was within 12% of the measured one in two of them, but three times too small in YFe₂, and in 29 crystals whose d ln m/d ln V was 1 or more, another meta-GGA found no magnetic order in half, and typically differed by a factor of two in the rest."}, "notes": ["r²SCAN can give V, Cr or Mn moments that are too large, or that the real metal lacks, and may then make it far too soft. In one test, on ten metals in which a third or more of the atoms were of those elements and had at least 1 μB, three bulk moduli were 24 to 43% below the measured ones, and the rest within 18%.", "The values leave out spin–orbit coupling.", "The remaining notes are on the crystal's structure and ground state.", "r²SCAN puts the magnetic metals Cr, Fe and Co too low in energy beside many of their compounds, so one that has been made can seem unstable, most of all where that element is among its competing phases.", "A non-collinear magnetic order, of which none was calculated, may be lower.", "r²SCAN can give a metal moments that are too large, or that the real one lacks, and can choose the wrong order."], "structure": {"cell": {"a": 8.68, "b": 5.278, "c": 5.245, "beta": 127.17}, "sites": [["Hf", "4i", 0.3747, 0, 0.6243], ["Cr", "2a", 0, 0, 0], ["Cr", "4e", 0.25, 0.25, 0], ["Mn", "2c", 0, 0, 0.5]], "relaxed_in": "r²SCAN", "starting_structure": "a calculated one from the Alexandria database"}, "values": {"log_moment_slope_with_log_volume": 1.86, "hydrostatic_bulk_modulus_GPa": 100}, "ground_state": {"method": "r²SCAN", "program": "dft", "energy_above_hull_meV_per_atom": 61, "magnetic_order": "ferrimagnetic"}, "notes_on_the_results": {"notes": ["With 2% less and more volume (steps of 0.02 in ln V), and the shape and atoms relaxed, in the same magnetic order, the pressure changes by +2.06 and −1.95 GPa, which is a bulk modulus of 100 GPa. Each 1% of volume changes a by 0.36%, b by 0.34% and c by 0.28%, and the angles too.", "The integral of the spin density's size, which is 2.01 μB per atom, changes by −3.89% when squeezed and by +3.55% when stretched, so d ln m/d ln V is 1.86. The net moment changes by +0.015 and −0.009 μB per formula unit.", "The remaining notes are on the crystal's structure and ground state.", "The crystal's relaxation began in space group R-3m with 6 atoms in the primitive cell, and didn't keep that symmetry."]}, "run_times": {"this_property": ["r²SCAN relaxation in a fixed cell, 7 runs (6 atoms, 945 k-points, spin-polarised): from 25 s (2 steps) to 39 s (3 steps) on 16 vCPUs (AMD EPYC), summing to 3.7 min."]}}